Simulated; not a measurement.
{"formula": "Rb3TlCl6", "space_group": "P2_1/c", "property": "band gap", "method": {"name": "HSE06, without phonons or spin–orbit coupling, but for the values that name the coupling", "program": "dft", "known_error": "In our tests on 150 semiconductors to which it gave 1 to 4 eV, HSE06 missed the measured gap by 0.3 eV on average, and was up to about 1 eV too narrow in ionic ones."}, "notes": ["The change that spin–orbit coupling makes to the gap is from HSE06 made self-consistent with it."], "structure": {"cell": {"a": 13.186, "b": 7.868, "c": 12.403, "beta": 107.83}, "sites": [["Rb", "4e", 0.0952, 0.0486, 0.3588], ["Rb", "4e", 0.316, 0.5642, 0.2623], ["Rb", "4e", 0.3176, 0.0697, 0.1166], ["Tl", "2a", 0, 0, 0], ["Tl", "2d", 0.5, 0, 0.5], ["Cl", "4e", 0.099, 0.2227, 0.6076], ["Cl", "4e", 0.1228, 0.4985, 0.376], ["Cl", "4e", 0.1276, 0.6907, 0.6509], ["Cl", "4e", 0.3464, 0.7012, 0.0064], ["Cl", "4e", 0.348, 0.2086, 0.3932], ["Cl", "4e", 0.4987, 0.6404, 0.8075]], "relaxed_in": "r²SCAN+rVV10", "starting_structure": "a measured one from the Crystallography Open Database"}, "values": {"band_gap_eV": 3.57, "gap_type": "direct", "valence_top_at": "Γ", "conduction_bottom_at": "Γ", "least_direct_gap_eV": 3.57, "band_gap_with_spin_orbit_eV": 3.56, "least_direct_gap_with_spin_orbit_eV": 3.56}, "ground_state": {"method": "r²SCAN+rVV10", "program": "dft", "energy_above_hull_meV_per_atom": 0, "band_gap_eV": 2.77, "band_gap_with_spin_orbit_eV": 2.78, "magnetic_order": "none"}, "run_times": {"this_property": ["HSE06 single point with band energies (40 atoms, 9 k-points, bands at 7 k-points): 50 s on 32 vCPUs (AMD EPYC).", "HSE06 single point (40 atoms, 9 k-points): 30 s on 32 vCPUs (AMD EPYC).", "HSE06+SOC single point (40 atoms, 9 k-points): 3.4 min on 32 vCPUs (AMD EPYC).", "Together these used 2.5 vCPU-hours."]}}